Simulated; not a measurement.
{"material": "amorphous As₁₁Ge₁₁Se₆₂Te₁₆", "family": "infrared chalcogenide glasses", "design": {"base": "Se", "second": "Te", "second_percent": 16, "third": "Ge", "third_percent": 11, "fourth": "As", "fourth_percent": 11}, "nominal_atomic_percent": {"As": 11.0, "Ge": 11.0, "Se": 62.0, "Te": 16.0}, "method": "One cell of this glass, which learned potentials quenched from the melt and DFT then relaxed. One cell's values scatter about the glass's. The melts were cooled under a load, which was chosen to bring six trial glasses near their measured densities. So fast a quench leaves more disorder than a real glass has, and the composition may really crystallise or unmix. VASP then calculated the cells in r²SCAN+rVV10 at one k-point, without spin. A cell counts as relaxed if no force is over 0.15 eV/Å. A learned potential proposes how the ions follow a strain or a field, and directions in which it slides are pinned. That can leave one cell's modulus a fifth too high. The moduli are Voigt's averages, an upper bound. Neighbours are counted within 0.4 Å of the sum of their covalent radii but not across four-membered rings, and their means are over the atoms. The mean bond length averages each kind of bond's median. The formation energy is from the elements' crystals and molecules, whose runs had their own cutoff and k-meshes, with no correction. The electrons' responses are plain r²SCAN's. The spectrum is of independent electrons on a finer mesh, with the empty bands raised by HSE06's shift. Tauc's line is fitted where α is 100,000 to 400,000 per cm. The index is at 1550 nm, from that spectrum alone. The index leaves out the defects' absorption, below the Tauc gap or under 0.25 eV in r²SCAN. A nearly gapless cell's index can be a fifth from the others'.", "check_against_measurements": {"summary": "Against measurements on chalcogenide films and glasses, this method's mean error, and its root-mean-square error in a change, were: density 3% low and 4% (32 cases, and 1 with no value); Young's modulus 14% low and 20% (32 cases); index 7% high and 11% (18 cases); dielectric constant κ 4% high and 24% (8 cases, and 2 with no value); Tauc gap 22% low and 29% (27 cases). Over amorphous materials of all sorts, they were 1% high and 2% for 50 bond lengths, and 1% high and 13% for 53 coordination numbers. Between like materials the Tauc gap did no better than predicting no change. There were too few cases to judge dielectric constant κ. No formation energy or thermal conductivity was compared.", "properties": {"density": {"bar": "met", "least_change_taken_as_resolved": "10%"}, "Young's modulus": {"bar": "missed, with an error in a change of 20%, against a bar of 13% and 44% for predicting no change", "least_change_taken_as_resolved": "22%"}, "refractive index": {"bar": "missed, with an error in a change of 11%, against a bar of 3.5% and 22% for predicting no change", "least_change_taken_as_resolved": "13%"}, "mean bond length": {"bar": "missed, with an error in a change of 2.7% among films, against a bar of 2% and 22% for predicting no change", "least_change_taken_as_resolved": "4%"}, "mean coordination number": {"bar": "missed, with an error in a change of 13% (15% among films), against a bar of 10% and 69% for predicting no change", "least_change_taken_as_resolved": "17%"}}, "failed": {"Tauc gap, between like materials": "an error in a change of 29%, against a bar of 9% and 24% for predicting no change"}}, "atoms_in_the_cell": {"As": 10, "Ge": 11, "Se": 61, "Te": 16}, "density_g_per_cm3": 4.595, "youngs_modulus_gpa": 17.273, "mean_coordination": 2.347, "mean_bond_length_angstrom": 2.447, "formation_energy_ev_per_atom": -0.047, "static_dielectric_constant": 11.763, "refractive_index": 2.886, "tauc_gap_ev": 1.417, "bulk_modulus_gpa": 13.66, "shear_modulus_gpa": 6.699, "electronic_dielectric_constant": 8.394, "hse06_gap_between_levels_at_gamma_ev": 0.869, "failures": [], "structure_from_the_learned_potential": {"cubic_cell_side_angstrom": 14.554, "positions_angstrom": {"As": [[11.772, 7.728, 9.178], [6.054, 14.226, 10.335], [3.762, 6.413, 13.421], [8.729, 9.2, 8.21], [9.089, 13.814, 5.511], [11.004, 8.932, 0.014], [0.246, 10.909, 7.381], [6.627, 14.391, 13.478], [12.04, 12.779, 14.133], [13.515, 14.522, 11.652]], "Ge": [[2.127, 10.85, 14.082], [9.438, 12.56, 2.037], [5.897, 6.58, 6.657], [5.985, 4.155, 4.192], [2.423, 3.209, 13.456], [8.074, 12.302, 8.483], [11.786, 3.889, 2.627], [11.68, 1.674, 5.508], [0.497, 9.446, 2.461], [12.084, 5.283, 6.29], [14.281, 8.023, 5.356]], "Se": [[0.375, 11.428, 3.796], [0.158, 9.649, 0.16], [12.146, 3.166, 7.33], [12.117, 5.717, 10.485], [3.344, 13.623, 8.154], [5.438, 8.772, 5.787], [6.216, 4.146, 1.827], [6.285, 7.738, 1.902], [12.665, 6.752, 12.483], [9.35, 1.652, 5.055], [14.339, 5.931, 6.459], [6.263, 1.589, 11.761], [3.809, 11.655, 6.92], [5.854, 7.165, 12.55], [1.241, 14.256, 7.217], [13.665, 11.964, 9.25], [2.539, 8.379, 2.971], [9.804, 8.616, 10.284], [1.392, 8.999, 8.308], [13.025, 2.121, 3.61], [9.966, 11.246, 7.596], [2.051, 8.602, 5.319], [11.452, 2.82, 13.428], [4.599, 4.151, 13.327], [7.051, 13.684, 6.83], [12.94, 2.336, 11.618], [10.969, 5.46, 4.234], [8.393, 13.57, 10.471], [9.531, 10.541, 13.378], [13.417, 7.876, 3.161], [13.988, 14.204, 13.997], [8.404, 6.585, 1.643], [1.674, 2.656, 1.097], [9.901, 3.699, 1.276], [9.89, 8.359, 2.047], [2.35, 12.949, 0.642], [6.844, 10.374, 9.215], [11.075, 11.183, 3.137], [6.672, 6.774, 8.888], [7.771, 13.291, 3.543], [0.913, 4.786, 12.419], [12.955, 9.593, 6.573], [12.487, 14.23, 6.453], [3.826, 5.195, 4.384], [5.833, 2.014, 5.191], [5.069, 12.988, 12.217], [6.335, 4.554, 9.692], [2.43, 6.239, 11.401], [7.548, 5.468, 5.377], [2.358, 1.111, 12.358], [10.613, 14.3, 0.932], [13.178, 4.875, 0.949], [3.635, 9.899, 8.445], [11.384, 13.451, 11.883], [3.22, 13.668, 4.202], [10.516, 6.864, 13.511], [10.48, 6.564, 7.5], [4.181, 9.749, 0.191], [9.259, 2.357, 12.472], [3.897, 5.265, 6.719], [5.326, 0.639, 0.722]], "Te": [[5.441, 9.748, 12.513], [10.861, 0.019, 8.513], [0.734, 3.102, 9.112], [6.884, 9.334, 3.767], [2.016, 10.511, 11.522], [7.52, 1.993, 1.449], [0.934, 4.932, 1.966], [7.771, 2.835, 8.509], [3.104, 2.135, 10.159], [13.078, 12.789, 2.74], [1.6, 2.151, 6.657], [10.123, 2.587, 10.039], [3.707, 1.563, 3.774], [7.793, 11.229, 0.515], [4.114, 12.147, 2.367], [13.812, 10.417, 11.261]]}}, "structure_relaxed_by_dft": {"cubic_cell_side_angstrom": 14.483, "positions_angstrom": {"As": [[11.818, 7.505, 9.079], [6.092, 14.201, 10.226], [3.979, 6.504, 13.164], [8.739, 9.035, 8.144], [8.917, 13.699, 5.397], [10.92, 8.919, 14.482], [0.007, 10.625, 7.464], [6.552, 14.45, 13.445], [12.089, 12.806, 14.181], [13.74, 14.439, 11.711]], "Ge": [[2.097, 11.132, 14.075], [9.311, 12.541, 1.956], [5.772, 6.519, 6.763], [5.801, 4.127, 4.217], [2.581, 3.415, 13.404], [7.967, 12.151, 8.366], [11.635, 3.828, 2.52], [11.594, 1.59, 5.416], [0.522, 9.53, 2.376], [11.974, 5.19, 6.156], [14.155, 7.927, 5.152]], "Se": [[0.278, 11.407, 3.858], [0.082, 9.928, 0.097], [12.163, 3.08, 7.215], [12.031, 5.543, 10.49], [3.144, 13.329, 8.434], [5.25, 8.68, 5.86], [6.008, 4.173, 1.84], [6.182, 7.818, 1.991], [12.569, 6.734, 12.409], [9.244, 1.618, 5.033], [14.237, 5.815, 6.215], [6.306, 1.658, 11.586], [3.741, 11.346, 7.293], [6.164, 7.316, 12.657], [1.098, 14.009, 7.403], [13.134, 11.312, 9.404], [2.532, 8.413, 2.88], [9.93, 8.595, 10.166], [1.187, 8.637, 8.157], [12.922, 2.073, 3.515], [9.819, 11.139, 7.323], [1.976, 8.574, 5.241], [11.541, 2.753, 13.228], [4.803, 4.23, 13.187], [6.895, 13.557, 6.758], [13.055, 2.313, 11.453], [10.773, 5.34, 4.155], [8.436, 13.392, 10.369], [9.582, 10.643, 13.274], [13.346, 7.88, 2.935], [13.991, 14.321, 14.109], [8.225, 6.597, 1.676], [1.871, 3.034, 1.164], [9.777, 3.645, 1.128], [9.763, 8.366, 2.031], [2.463, 13.007, 0.975], [6.838, 10.197, 9.133], [10.923, 11.179, 3.111], [6.586, 6.684, 8.991], [7.601, 13.288, 3.433], [1.2, 5.07, 12.252], [12.723, 9.399, 6.382], [12.435, 14.145, 6.506], [3.619, 5.085, 4.517], [5.814, 1.992, 5.245], [5.077, 13.007, 12.097], [6.356, 4.412, 9.685], [2.81, 6.292, 11.047], [7.385, 5.446, 5.397], [2.432, 1.273, 12.363], [10.495, 14.298, 0.89], [13.013, 4.839, 0.86], [3.268, 9.61, 8.796], [11.611, 13.317, 11.861], [3.556, 13.28, 4.456], [10.397, 6.858, 13.407], [10.409, 6.447, 7.432], [4.079, 9.811, 0.07], [9.378, 2.32, 12.211], [3.766, 5.237, 6.855], [5.163, 0.679, 0.698]], "Te": [[5.48, 9.792, 12.365], [10.676, 14.291, 8.437], [0.901, 3.134, 9.014], [6.845, 9.237, 3.982], [1.907, 11.704, 11.588], [7.391, 2.086, 1.379], [0.801, 5.248, 1.886], [7.831, 2.875, 8.341], [3.24, 2.163, 10.129], [12.945, 12.815, 2.821], [1.661, 1.885, 6.655], [10.257, 2.518, 9.819], [3.719, 1.252, 3.91], [7.707, 11.237, 0.369], [4.326, 11.911, 2.431], [14.208, 9.982, 11.237]]}}, "run_times": ["melt and quench on a learned NEP in LAMMPS, and an anneal on PET-MAD-S 1.6, 6 runs (98 to 102 atoms): 1,117 to 1,176 s each on 4 vCPUs (AMD EPYC).", "r²SCAN+rVV10 relaxation in VASP, 6 runs (98 to 102 atoms): 499 to 1,774 s each on 16 vCPUs (AMD EPYC).", "r²SCAN response to a field in VASP, 4 runs (98 to 102 atoms): 2,394 to 2,899 s each on 16 vCPUs (AMD EPYC).", "r²SCAN+rVV10 force constants in VASP, 4 runs (98 to 102 atoms): 573 to 830 s each on 16 vCPUs (AMD EPYC).", "r²SCAN+rVV10 elastic constants in VASP, 6 runs (98 to 102 atoms): 970 to 3,338 s each on 16 vCPUs (AMD EPYC, Intel Xeon).", "HSE06 levels in VASP, 4 runs (98 to 102 atoms): 164 to 298 s each on 16 vCPUs (AMD EPYC).", "r²SCAN optical spectrum in VASP, 4 runs (98 to 102 atoms): 467 to 1,035 s each on 16 vCPUs (AMD EPYC, Intel Xeon)."]}